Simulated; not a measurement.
{"formula": "PrRu4Sb12", "space_group": "Im-3", "property": "surface energy and work function", "of": {"face": "(1 1 0)", "terminations": ["2 Sb, with Sb at 1.04 Å beneath it as cut", "Ru2Sb2, with 2 Sb at 1.05 Å beneath it as cut"]}, "method": {"name": "r²SCAN on a slab", "program": "our DFT code", "known_error": "In our r²SCAN tests, work functions were 0.2 eV too low on average and up to 0.7 (37 faces of 16 crystals), and five elements' mean surface energies within 21% of measurement; compounds' are untested."}, "notes": ["The surface stress is rough: in our test on one face of a metal, it went from 0.8 to 1.9 N/m with the mesh and the thickness.", "The slab's two sides differ, so its energy and stress are their means, and any pair of numbers is in the order of the terminations.", "The slab is bare and stoichiometric. A learned potential (PET-OMat) chose its cut and starting positions, from which r²SCAN relaxed it, with its middle held. A reconstruction may have been missed, and no other thickness was tried.", "The values leave out spin–orbit coupling.", "The remaining notes are on the crystal's structure and ground state.", "Pr is calculated as trivalent, with its 4f electrons held in the core, so their moment and levels are left out. Its PAW file is pslibrary's, regenerated with an added f projector that was set by agreement with VASP.", "The ground state's values with spin–orbit coupling are our DFT code's without it, plus the changes that VASP finds in r²SCAN, since our DFT code can't add it with our PAW files that hold 4f electrons in the core."], "values": {"mean_surface_energy_J_per_m2": 1.09, "work_function_eV": [4.68, 4.59], "mean_tensile_surface_stress_averaged_over_directions_N_per_m": 0.5, "outer_atoms_move_out_from_slab_middle_A": [{"Sb": -0.21}, {"Sb": -0.03, "Ru": -0.14}]}, "structure": {"cell": {"a": 9.334}, "sites": [["Pr", "2a", 0, 0, 0], ["Ru", "8c", 0.25, 0.25, 0.25], ["Sb", "24g", 0, 0.1579, 0.341]], "relaxed_in": "r²SCAN", "starting_structure": "a calculated one from the Open Quantum Materials Database", "slab": {"atoms": 34, "thickness_A": 13.2, "surface_cell": {"a": 8.08, "b": 8.08, "gamma": 109.5}}}, "ground_state": {"method": "r²SCAN", "program": "our DFT code", "energy_above_hull_meV_per_atom": 0, "magnetic_order_without_4f_moments": "none"}, "notes_on_the_results": {"notes": ["The cut breaks 6.5 Ru–Sb (2.63 Å), 6.5 Sb–Sb (2.95 to 2.97 Å) and 1.6 Pr–Sb (3.51 Å) bonds per nm², for the two new faces together.", "Another cut of this face gives 1.03 J/m², as the mean of its two sides."]}, "run_times": {"this_property": ["The learned potential PET-OMat, first guess at the structure, which DFT may not use (17 atoms): 6 s on 4 vCPUs (AMD EPYC).", "The learned potential PET-OMat, screening and relaxations of candidate slabs, 3 runs (at most 112 atoms): from 98 s (1 face) to 4.6 min (8 faces) on 16 vCPUs (AMD EPYC), summing to 9.1 min.", "Our DFT code, r²SCAN relaxation in a fixed cell, 5 runs (cell with vacuum): from 82 s (34 atoms, 25 k-points, 7 steps) to 5.7 min (51 atoms, 15 k-points, 6 steps) on 16 vCPUs (Intel Xeon), summing to 15 min.", "Our DFT code, r²SCAN single point, 8 runs: from 76 s (34 atoms, 49 k-points, cell with vacuum) to 3.9 min (51 atoms, 35 k-points, cell with vacuum) on 16 vCPUs, summing to 17 min.", "Together these used 11 vCPU-hours.", "These runs were for 5 cuts of its faces together."]}}